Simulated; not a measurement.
{"formula": "Cu5Zn", "space_group": "C2/m", "property": "plasma frequency and Fermi velocity", "method": {"name": "r²SCAN", "program": "The DFT code and BoltzTraP2 26.3.1", "known_error": "In our tests on 28 metals, its plasma frequencies missed the measured ones by 13% in the median and were mostly too high, most of all in the magnets Fe and FeSn, at 1.7 and 2.6 times the measured."}, "notes": ["BoltzTraP2 interpolated the bands from 12302 irreducible k-points. The sums over the Fermi surface are at 300 K, without spin–orbit coupling. The plasma frequency is Drude's, unscreened. All electrons are taken to have one mean free path λ, which isn't calculated. Correlations that make electrons heavier are left out."], "values": {"plasma_frequency_eV": 8.46, "rms_fermi_velocity_1e5_m_per_s": 10.8, "resistivity_times_mean_free_path_1e-16_ohm_m2": 7.63, "lowest_plasma_frequency_eV": 8.27, "highest_plasma_frequency_eV": 8.58, "resistivity_times_mean_free_path_along_best_axis_1e-16_ohm_m2": 7.47, "resistivity_times_mean_free_path_along_worst_axis_1e-16_ohm_m2": 7.84}, "structure": {"cell": {"a": 10.996, "b": 2.577, "c": 5.122, "beta": 103.41}, "sites": [["Cu", "2a", 0, 0, 0], ["Cu", "4i", 0.3325, 0, 0.1641], ["Cu", "4i", 0.3318, 0, 0.6681], ["Zn", "2c", 0, 0, 0.5]], "relaxed_in": "r²SCAN", "starting_structure": "a calculated one from the Alexandria database"}, "ground_state": {"method": "r²SCAN", "program": "dft", "energy_above_hull_meV_per_atom": 12, "magnetic_order": "none"}, "notes_on_the_results": {"notes": ["The plasma frequency is 8.58 eV at 29° from [101], 8.52 at 12° from [10−1] and 8.27 along b, with a root mean square of 8.46. On their own k-mesh, these sums have 0.28 states per eV and atom at the Fermi level.", "The resistivity times λ is 7.47 × 10⁻¹⁶ Ω m² normal to the ab plane, 7.57 along b and 7.84 along a, with a harmonic mean of 7.63.", "The remaining notes are on the crystal's structure and ground state.", "The crystal's relaxation began in space group P-1 with 6 atoms in the primitive cell, and ended within 0.03 Å of the higher symmetry of space group C2/m.", "Another structure of this formula, one from Alexandria in space group C2/m too but with its atoms arranged differently, lies 11 meV per atom below the crystal."]}, "run_times": {"this_property": ["r²SCAN single point with band energies, 20 runs (6 atoms, 660 k-points): from 11 s (bands at 320 k-points) to 27 s (bands at 1,230 k-points) on 16 vCPUs (Intel Xeon), summing to 6.1 min.", "BoltzTraP2, band interpolation and Boltzmann transport, 2 runs (6 atoms): 9 s (5 bands, 526 irreducible k-points) and 15 s (6 bands, 1,472 irreducible k-points) on 4 vCPUs (AMD EPYC).", "BoltzTraP2, band interpolation and Boltzmann transport, 2 runs (6 atoms, 6 bands): 45 s (4,258 irreducible k-points) and 7.1 min (12,302 irreducible k-points) on 32 vCPUs.", "Together these used 5.9 vCPU-hours."]}}